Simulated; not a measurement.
{"fragment": "CH2CCHCHCHCCH", "formula": "C7H6", "face": "Rh(100)", "about": "Part of a network of reactions for the thermal atomic layer deposition of Rh on itself. The slab was cut from the crystal at rev-vdW-DF2's lattice (a = 3.811 Å), and is 7.6 Å thick, with its lowest 60% of atoms held. In rev-vdW-DF2 its surface energy is 14% above that of the lowest face that was tried, (111). In rev-vdW-DF2's tests of this slab with Cl, CO and an adatom, a finer k-mesh than the energies' moved an energy of adsorption by up to 0.01 eV (0.6%), a wider cell (where the site was the same) by 0.007 eV (0.4%), and more held layers by 0.02 eV (1.1%), where the percentages are of those energies' mean size.", "method": "Plane-wave PAW DFT. rev-vdW-DF2 made the structures and vibrations, from starts that learned potentials proposed, and r²SCAN+rVV10, optB88-vdW and RPBE are single points on those structures. optB88-vdW is close kin to rev-vdW-DF2, so their agreement shows little, and RPBE has no dispersion, so it binds large fragments too weakly. A star marks what is adsorbed. Each fragment is alone in its cell on a clean face, where a film that grows is crowded and rough. Energies are electronic, with no zero-point energy unless they say so. The slab is Rh80, with its lowest 48 atoms held, in a cell of 1.16 nm² by 22.5 Å, with a dipole correction. Its k-mesh is 2×2 shifted for structures and 3×3 for energies, which are extrapolated from a Gaussian smearing of 0.2 eV. Each energy had a search for lower electronic states. rev-vdW-DF2's also tested for a magnet, and the other methods have spin only where it found one. Free molecules and solids were relaxed in rev-vdW-DF2 too, in cells and meshes of their own, and each method has one cutoff for them and the slab. Atoms count as bonded within 1.22 times the sum of their covalent radii plus 0.1 Å, and hollows of different stacking aren't told apart. Wavenumbers are with the slab held still, so by the reduced mass the stretch of a bond to one of its atoms is too low, by up to about half where that atom is much the lighter.", "search": "The learned potential PET-MAD relaxed 112 starts, which were made by docking it at random sites. It then tried 96 changes to the lowest. Another learned potential relaxed 144 more starts. DFT relaxed 3 of the proposed structures.", "known_errors": ["Against 9 binding energies of H, O and small molecules on Ru, Rh and Ir, derived from measurements, the mean absolute error was 0.33 eV (29% of the mean size) in rev-vdW-DF2, 0.49 (43%) in r²SCAN+rVV10, 0.33 (29%) in optB88-vdW and 0.29 (25%) in RPBE. In rev-vdW-DF2, all of them were too strong. RPBE's error is mostly that of NH₃ and two alkanes, which it binds too weakly or not at all. In rev-vdW-DF2, 7 differences between them of over 0.2 eV (0.61 on average) were 25% off, and 100% had the right sign. So rev-vdW-DF2 missed our pass mark (0.2 eV and 25%, with differences under 50% off and 85% right in sign). Trends between faces are barely tested. No measured case had a halogen, a precursor or a large ligand, or was on Mo or a compound.", "A random 75 early fragments were searched again, about three times as hard and from another seed. In rev-vdW-DF2 that found a state over 0.1 eV lower (3% of a mean formation energy) in 6 of them, by at most 0.8 eV. The larger ones among them had had about 50 to 65 starts on PET-MAD, where later ones have 112."], "first_starts_that_became_something_else_on_PET-MAD": {"cyclo[C(CH)CH2CCHCHCH]*": 4, "CH2CCHCHCHCC* + H*": 3, "CHCCHCHCHCCH* + H*": 3, "CH2CCHCCHCCH* + H*": 2, "others": 4}, "adsorption_energy_eV": {"reaction": "CH2CCHCHCHCCH(g) → CH2CCHCHCHCCH*", "rev-vdW-DF2": -6.59, "r²SCAN+rVV10": -7.34, "optB88-vdW": -6.22, "RPBE": -4.3, "range": "3.04 eV, 50% of their mean size (1.12 eV without RPBE)", "signs": "agree"}, "formation_energy_eV": {"reaction": "7 CH4(g) → CH2CCHCHCHCCH* + 11 H2(g)", "rev-vdW-DF2": 5.07, "r²SCAN+rVV10": 5.59, "optB88-vdW": 5.28, "RPBE": 7.89, "range": "2.82 eV, 47% of their mean size (0.52 eV without RPBE)", "signs": "agree"}, "desorption": {"about": "Whole, by detailed balance with an ideal gas, assuming that every collision sticks with no barrier, on 15 sites a nm². It may react sooner. The adsorbate's atoms vibrate harmonically on a rigid slab, with imaginary modes and those under 50 cm⁻¹ raised to that, which understates the entropy of what is loosely bound.", "°C": [200, 300, 400], "rev-vdW-DF2_zero_point_change_on_adsorbing_eV": 0.0, "free_energy_of_adsorption_at_10_Pa_eV": {"rev-vdW-DF2": [-4.94, -4.58, -4.22], "r²SCAN+rVV10": [-5.69, -5.33, -4.98], "optB88-vdW": [-4.57, -4.21, -3.85], "RPBE": [-2.65, -2.29, -1.94]}, "log10_rate_constant_per_s": {"rev-vdW-DF2": [-48.7, -36.4, -27.8], "r²SCAN+rVV10": [-56.7, -43.0, -33.4], "optB88-vdW": [-44.7, -33.1, -25.0], "RPBE": [-24.3, -16.3, -10.7], "range": [32.4, 26.7, 22.7], "range_without_RPBE": [12.0, 9.9, 8.4]}}, "in_rev-vdW-DF2": {"bonded": "C to 2 Rh (×4); C to 1 Rh (×3); H to 1 Rh", "bonds_to_the_slab_Å": {"C1–Rh(s)": [2.07, 2.08], "C3–Rh(s)": [2.03, 2.08], "C4–Rh(s)": [2.16], "C6–Rh(s)": [2.27], "C8–Rh(s)": [2.17], "C10–Rh(s)": [2.03, 2.1], "C11–Rh(s)": [2.15, 2.43], "H13–Rh(s)": [1.98]}, "own_bonds_Å": {"C1–C3": 1.43, "C3–C4": 1.43, "C4–C6": 1.47, "C6–C8": 1.47, "C8–C10": 1.43, "C10–C11": 1.46, "C11–H13": 1.15}, "bader_charge_e": -0.68, "bader_charges_e": {"C1": -0.21, "C3": -0.2, "C4": -0.06, "C6": -0.07, "C8": -0.07, "C10": -0.18, "C11": -0.17}, "work_function_eV": {"clean": 5.37, "with_it": 4.56}, "d_band_centre_of_the_bonded_atoms_when_clean_eV": -1.69, "largest_move_of_a_slab_atom_Å": 0.19, "wavenumbers_cm-1": "139 192 233 309 328 349 372 420 425 441 471 506 522 550 572 678 690 793 809 842 889 909 959 999 1023 1073 1121 1192 1230 1325 1353 1383 1397 2460 2913 2957 3000 3015 3031", "structure_Å": "C1 0.00 0.00 1.52; H2 0.55 0.00 2.48; C3 -1.42 -0.05 1.49; C4 -2.43 -0.88 2.08; H5 -2.12 -1.72 2.71; C6 -3.85 -0.52 2.09; H7 -4.47 -1.16 2.73; C8 -4.23 0.89 2.08; H9 -5.07 1.17 2.73; C10 -3.41 1.92 1.53; C11 -3.55 3.36 1.74; H12 -4.20 3.69 2.57; H13 -2.55 3.89 1.93; Rh(s) 0.69 -1.33 0.08; Rh(s) 0.68 1.33 0.09; Rh(s) -2.01 -1.41 0.03; Rh(s) -1.99 1.41 0.18; Rh(s) -4.66 -1.30 0.12; Rh(s) -4.78 1.35 0.04; Rh(s) -4.69 4.05 0.06; Rh(s) -1.97 4.09 0.05"}, "run_times": ["a search for a fragment's poses with the learned potential PET-MAD (93 atoms): 774 s on 16 vCPUs (AMD EPYC).", "relaxations with a learned potential, and not DFT (93 atoms): 19 s on one shared H100.", "rev-vdW-DF2 relaxation of a slab, 4 runs (80 to 93 atoms): 67 to 301 s each on 16 vCPUs (AMD EPYC, Intel Xeon).", "rev-vdW-DF2 single point on a slab, with a search for lower electronic states, 3 runs (80 to 93 atoms): 26 to 739 s each on 16 vCPUs (AMD EPYC, Intel Xeon).", "r²SCAN+rVV10 single point on a slab, with a search for lower electronic states, 2 runs (80 to 93 atoms): 309 to 495 s each on 16 vCPUs (Intel Xeon).", "optB88-vdW single point on a slab, with a search for lower electronic states, 2 runs (80 to 93 atoms): 98 to 150 s each on 16 vCPUs (Intel Xeon).", "RPBE single point on a slab, with a search for lower electronic states, 2 runs (80 to 93 atoms): 41 to 111 s each on 16 vCPUs (Intel Xeon).", "rev-vdW-DF2 force constants of an adsorbate by finite differences in the DFT code, 3 runs (93 atoms): 1,550 to 1,885 s each on 16 vCPUs (Intel Xeon)."]}